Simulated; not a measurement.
{"formula": "BaBi2Nb2O9", "space_group": "Cmc2_1", "property": "relaxed structure and formation energy", "method": {"name": "r²SCAN", "program": "dft", "known_error": "On oxides and halides in our tests, it missed measured formation enthalpies by 0.07 eV per atom and volumes by 1% on average. Its competing phases and elements may have used any of our builds. Put on one zero, their energies agreed within 0.13 meV per atom in nine of ten, but about one magnetic run in fifty ended in another state."}, "notes": ["A learned potential took the relaxation's first steps, and DFT finished it. No distortion of lower symmetry was looked for, except any that an order of spins or orbitals brings, so the crystal may be unstable against one.", "The values with spin–orbit coupling rest on a further run, with no atom moved. All the others leave it out. In our tests on four compounds of Pb, formation energies lay 0.12 eV per atom below measured enthalpies on average without the coupling, and 0.03 below with it.", "The hull is built from a list of measured and predicted phases of these elements, in the same method. Most of those were relaxed by a learned potential and then loosely by DFT, which in a few left the potential's cell as it was.", "In our tests the cohesive energies of 22 transition metals missed by 0.4 eV per atom on average, and a compound carries its elements' errors in proportion.", "Without spin–orbit coupling, which lowers free atoms of Tl, Pb, Bi and Po, the cohesive energy is too high.", "A label such as O1 counts that element's sites, in the structure's order.", "The formation energy is relative to bcc Ba, rhombohedral Bi, bcc Nb and O₂ molecules.", "Our list of phases has no other structure of this formula, so none was compared."], "values": {"formation_energy_eV_per_atom": -2.472, "energy_above_hull_meV_per_atom": 0, "cohesive_energy_eV_per_atom": 5.69, "band_gap_eV": 2.71, "gap_is_direct": true, "least_direct_gap_eV": 2.71, "density_g_per_cm3": 7.31, "volume_Å3_per_atom": 14.37, "magnetic_order": "none", "formation_energy_with_spin_orbit_eV_per_atom": -2.407, "band_gap_with_spin_orbit_eV": 2.71, "least_direct_gap_with_spin_orbit_eV": 2.71, "dimensions_of_bonding": 3, "is_polar": true, "nearest_neighbours_Å": {"Nb–O": 1.87, "Bi–O": 2.15, "Ba–O": 2.76}, "neighbours": {"Ba": "12 O at 2.76 to 2.93 Å [BaO₁₂ cuboctahedron]", "Bi": "6 O (5 at 2.15 to 2.62 and 1 at 3.02 Å) [1 more O at 3.20 Å]", "Nb": "6 O at 1.87 to 2.15 Å [NbO₆ octahedron, uneven bonds, angles 82 to 100°]", "O1": "2 Nb at 2.15 Å (171° apart) and 4 Ba at 2.76 to 2.93 Å", "O2 and O3": "2 Nb at 1.90 to 2.13 Å (168 to 170° apart) and 2 Ba at 2.77 to 2.88 Å", "O4": "1 Nb at 1.87 Å and 2 Bi at 2.29 and 3.02 Å", "O5": "4 Bi (2 at 2.15 to 2.16 and 2 at 2.55 to 2.62 Å, the nearest two 121° apart)"}, "shortest_distances_of_other_pairs_Å": {"Ba–Nb": 3.5, "Bi–Nb": 3.68, "Bi–Bi": 3.75}, "lowest_mixture_of_other_formulas": [{"formula": "Bi4Nb2O11", "space_group": "P-1", "share_of_atoms": 0.607, "formation_energy_eV_per_atom": -2.01, "structure_is_by_analogy": true}, {"formula": "Ba5Nb4O15", "space_group": "P-3m1", "share_of_atoms": 0.286, "formation_energy_eV_per_atom": -3.21, "structure_is_from": "the Materials Project"}, {"formula": "BaNb2O6", "space_group": "P2_1/c", "share_of_atoms": 0.107, "formation_energy_eV_per_atom": -3.121, "structure_is_from": "the Materials Project"}], "energy_above_that_mixture_meV_per_atom": 0}, "measured": ["Measured on BaBi2Nb2O9 (tetragonal, I4/mmm): band gap 3.3 eV.", "Measured on BaNb2Bi2O9 (I4/mmm): band gap 3.2 eV (powder, UV-visible absorption)."], "structure": {"cell": {"a": 25.064, "b": 5.643, "c": 5.69}, "sites": [["Ba", "4a", 0, 0.2496, 0], ["Bi", "8b", 0.2008, 0.2566, 0.1121], ["Nb", "8b", 0.0857, 0.2504, 0.5134], ["O", "4a", 0, 0.2464, 0.4849], ["O", "8b", 0.0783, 0.4992, 0.7362], ["O", "8b", 0.0802, 0.0008, 0.2351], ["O", "8b", 0.1596, 0.2608, 0.4707], ["O", "8b", 0.2498, 0.0048, 0.2986]], "relaxed_in": "r²SCAN", "before_relaxation": {"source": "a calculated one from the Alexandria database", "space_group": "Cmc2_1", "cell": {"a": 25.595, "b": 5.72, "c": 5.761}, "sites": [["Ba", "4a", 0, 0.2478, 0], ["Bi", "8b", 0.2015, 0.2821, 0.1134], ["Nb", "8b", 0.0851, 0.2521, 0.5129], ["O", "4a", 0, 0.2315, 0.4832], ["O", "8b", 0.0737, 0.4955, 0.7374], ["O", "8b", 0.0835, 0.0045, 0.2307], ["O", "8b", 0.158, 0.3049, 0.4731], ["O", "8b", 0.2488, 0.0199, 0.3109]]}}, "notes_on_the_results": {"notes": ["Through its 12 O, Ba shares faces with 4 Ba and 8 Nb, and corners with 4 Ba. Through its 6 O, Bi shares edges with 6 Bi, and corners with 2 Bi (Bi–O–Bi 116°) and 2 Nb. Through its 6 O, Nb shares faces with 4 Ba, and corners with 2 Bi and 5 Nb (Nb–O–Nb 168 to 171°).", "No moments survive from a start with parallel spins.", "The band gap is direct, at Γ.", "Without spin–orbit coupling, a wide gap in r²SCAN of an oxide of Bi is typically within about 10% of the measured edge of absorption."]}, "run_times": {"relaxation_and_ground_state": ["The learned potential PET-MAD, first guess at the structure, which DFT may not use (28 atoms): 12 s on 4 vCPUs (AMD EPYC).", "r²SCAN single point, 2 runs (28 atoms): 18 s (20 k-points) and 46 s (36 k-points, spin-polarised) on 4 vCPUs (AMD EPYC).", "r²SCAN relaxation, 3 runs (28 atoms): from 23 s (100 k-points, 2 steps) to 28 s (20 k-points, 10 steps) on 16 vCPUs (AMD EPYC), summing to 75 s.", "r²SCAN single point with band energies, 2 runs (28 atoms, 20 k-points): 14 s (bands at 18 k-points) and 27 s (bands at 63 k-points) on 16 vCPUs (AMD EPYC).", "r²SCAN+SOC single point with band energies (28 atoms, 20 k-points, bands at 11 k-points): 33 s on 16 vCPUs (AMD EPYC).", "Together these used 45 vCPU-minutes."]}}